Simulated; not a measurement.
{"formula": "HfIrPd2", "space_group": "P4/mmm", "property": "optical response and colour of a metal", "method": {"name": "r²SCAN", "program": "dft", "known_error": "In our tests on 21 metals, its reflectance near 633 nm missed the measured one by 4 percentage points in the median, but by 19 to 28 in copper, TiN and AuAl₂, and in an earlier test by 38 in VN."}, "notes": ["The spectrum is that of independent particles, without local fields or spin–orbit coupling. The free electrons' damping isn't calculated, but taken as 0.1 eV. The transitions between bands are smeared by 0.1 eV, and their lifetimes, which would smooth peaks and dips, are left out.", "A reflectance is a flat surface's at normal incidence, and the colour is that of its mirror reflection in daylight. They and ε are means over polarisations. The film is free-standing and has that mean ε, and the sunlight is AM1.5G. The sphere is far smaller than the wavelength, and a value for a range is a mean over photon energy.", "The lowest plasmon is taken as the first energy at which ε₁ rises through zero with an ε₂ under 2, or under 5 if that zero is sharp. The strongest peak of energy loss can lie far higher. Over 8 eV ε₁ often grazes zero, so the plasmon can be many eV wide, and another zero could have counted. Its energy hasn't been tested against measurement."], "values": {"unscreened_plasma_energy_of_free_electrons_eV": 4.55, "least_unscreened_plasma_energy_over_polarisations_eV": 4.19, "polarisation_of_plasmon_and_onset": "along c", "lowest_plasmon_eV": 9.6, "interband_onset_eV": null, "reflectance_percent": {"450 nm": 61, "550 nm": 54, "633 nm": 51, "650 nm": 50}, "permittivity_at_633_nm": {"ε1": 19, "ε2": 22}, "interband_ε2": {"0.5 eV": 21, "0.75 eV": 21, "1 eV": 27, "1.25 eV": 20, "1.5 eV": 15, "2 eV": 23, "3 eV": 33, "5 eV": 11}, "colour_CIELAB": {"L*": 79, "a*": 1, "b*": -6, "C*": 6}, "sunlight_absorbed_by_an_opaque_piece_percent": 45, "daylight_through_a_10_nm_film_percent": 15, "width_of_hyperbolic_range_eV": 0.0, "absorption_of_a_small_sphere_in_water_um2_per_um3": {"400 to 700 nm": 6.6, "700 to 1350 nm": 4.8}, "mean_interband_ε2_from_800_to_2500_nm": 21}, "structure": {"cell": {"a": 3.928, "c": 4.046}, "sites": [["Hf", "1a", 0, 0, 0], ["Ir", "1c", 0.5, 0.5, 0], ["Pd", "2e", 0, 0.5, 0.5]], "relaxed_in": "r²SCAN", "starting_structure": "a calculated one from the Alexandria database"}, "ground_state": {"method": "r²SCAN", "program": "dft", "energy_above_hull_meV_per_atom": 81, "magnetic_order": "none"}, "notes_on_the_results": {"notes": ["The free electrons' plasma energy is 4.55 eV (4.2 across c and 5.2 along c). The plasmon is given for light polarised along c, where the crystal conducts best. That polarisation's ε₁ first rises through zero at 1.28 eV, but with an ε₂ of 21 that is too damped to count as a plasmon. The lowest zero that is sharp, or has little loss, is the plasmon at 9.60 eV.", "Up to 8 eV, the mean ε₂ of the transitions between bands has local peaks of 28 at 1.0 eV and 42 at 2.8 eV. For light polarised along c, the ε₂ of the transitions between bands is already over 1 at 0.3 eV, the lowest energy that is looked at, so no onset is given. A clear window, in which it stays under 1 just above the plasmon, is looked for only where the plasmon lies under 5 eV.", "At 633 nm, depending on the polarisation, it reflects 51% across c and 53% along c, a contrast of 2 points.", "Between 0.5 and 5 eV, a small sphere of it in water absorbs with its most prominent peak at 1.36 eV, where its cross-section for each volume is 6.3 μm² per μm³ and ε is 2.9 + 19i for the polarisation that absorbs most. By 5 eV that cross-section has risen further, to 49. The sphere's plasmon needs ε₁ near −3.5 and a small ε₂.", "From 0.77 eV to 1.27 eV, ε₁ is negative for one polarisation and positive for another. But to count as hyperbolic it has to be larger in size than ε₂ in both, and no such range is 0.05 eV wide. Within that stretch it comes nearest at 0.84 eV, where ε is 5.7 + 25i across c and −6.6 + 32i along c."]}, "run_times": {"this_property": ["r²SCAN single point with independent-particle optics (4 atoms, 896 k-points, 448-point k-mesh for the optics, 80 bands, k·p interpolation between the k-points): 37 s on 4 vCPUs (AMD EPYC)."]}}